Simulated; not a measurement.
{"formula": "GaTe", "space_group": "P6_3/mmc", "property": "Raman spectrum", "method": {"name": "harmonic modes at Γ, from force constants by displacements in r²SCAN+rVV10, and Born charges and Raman tensors by perturbation theory in r²SCAN, with Placzek's formula for a powder's areas at 532 nm and 300 K, off resonance", "program": "The DFT code, with our own scripts for the modes, their symmetries and their areas", "known_error": "In our tests on 40 insulators, half of 110 measured Raman lines were met within 1.4%, and nine in ten within 7%; the line of largest area was the one that is measured strongest in 8 of 10 crystals (whose spectra we took from memory), and no efficiency was set against a measured one."}, "notes": ["Strongest means of largest area. Widths aren't calculated, and a narrow line may stand taller.", "The values leave out spin–orbit coupling.", "The remaining notes are on the crystal's structure and ground state.", "Without spin–orbit coupling, a narrow gap in r²SCAN+rVV10 of a compound of Sb, Te, Hg or Tl can be too wide as well as too narrow."], "caution": "Some of these results are doubtful; see the notes after them.", "structure": {"cell": {"a": 4.068, "c": 16.987}, "sites": [["Ga", "4f", "1/3", "2/3", 0.1786], ["Te", "4f", "1/3", "2/3", 0.6044]], "relaxed_in": "r²SCAN+rVV10", "starting_structure": "a calculated one from the Materials Project"}, "values": {"lines_allowed_by_symmetry": 6, "strongest_line_cm-1": 103, "strongest_line_percent_of_area": 94, "strongest_line_efficiency_1e-9_per_cm_per_sr": 9500, "total_efficiency_1e-9_per_cm_per_sr": 10000, "lines": [{"frequency_cm-1": 17, "symmetry": "E2g", "area_percent_of_strongest": null, "kinetic_energy_and_motion": "Te 64%, Ga 36%"}, {"frequency_cm-1": 103, "symmetry": "A1g", "area_percent_of_strongest": 100, "kinetic_energy_and_motion": "Te 94%"}, {"frequency_cm-1": 175, "symmetry": "E1g", "area_percent_of_strongest": 3, "kinetic_energy_and_motion": "Ga 65%, Te 35%; stretches Ga–Te"}, {"frequency_cm-1": 287, "symmetry": "A1g", "area_percent_of_strongest": 3, "kinetic_energy_and_motion": "Ga 94%"}], "other_lines_cm-1": [48, 181], "optical_modes_by_where_symmetry_allows_them": {"Raman": "2A1g + 2E1g + 2E2g", "infrared": "A2u + E1u", "neither Raman nor infrared": "2B1g + 2B2u + 2E2u"}, "mean_electronic_permittivity": 8.43}, "measured": ["Measured on GaTe (C2/m): electronic permittivity 6.2."], "ground_state": {"method": "r²SCAN+rVV10", "program": "dft", "energy_above_hull_meV_per_atom": 0, "magnetic_order": "none"}, "notes_on_the_results": {"notes": ["Of the 6 lines, 4 are described in full. What is described has about 99% of the area, and takes in every line above 50 cm⁻¹ that has 3% of the strongest one's area or more.", "Its lines under 50 cm⁻¹ aren't counted among the strongest, in the shares or in the efficiencies. They lie close to the laser's own line, and their areas go nearly as the inverse square of an unsure frequency. As calculated, and in percent of the strongest line above 50 cm⁻¹, those areas are 7 at 17 and 19 at 48 cm⁻¹.", "With a least direct gap of only 1.15 eV in r²SCAN+rVV10, the Raman strengths are rough, and in our test a gap of 1.2 eV gave ZnO the wrong strongest line. They grow fast as a gap narrows, so any error in the gap shows in them, and a laser of 2.33 eV that is near the real gap, or above it, gives other strengths, by resonance.", "The lowest frequency is too near zero to tell whether the crystal would distort, since for such a vibration a real one under 20 cm⁻¹ can't be told from an imaginary one.", "A separate calculation of its harmonic spectrum, by frozen waves, found no imaginary mode at its own wavevectors."]}, "run_times": {"this_property": ["r²SCAN+rVV10 finite-difference Γ-point phonons with their ground state (8 atoms, 128 k-points): 84 s on 16 vCPUs (AMD EPYC).", "r²SCAN DFPT permittivity and Born charges with their ground state (8 atoms, 128 k-points, 576-point k-mesh for the field's response in a reduced basis): 3.4 min on 16 vCPUs (Intel Xeon).", "r²SCAN DFPT Raman tensors and χ⁽²⁾ with their ground state (8 atoms, 72 k-points, 576-point k-mesh for the field's response in a reduced basis): 25 min on 16 vCPUs (AMD EPYC).", "Together these used 7.9 vCPU-hours."]}}